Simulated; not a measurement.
{"film": "hydrogenated amorphous silicon, with 10% H", "guest": "Cs", "method": "Plane-wave PAW DFT in our DFT code, at Γ, in fixed periodic cells with one added atom of the guest. Many starts were proposed by a learned potential, and r²SCAN found every structure here, with a cutoff of 330 eV, coarse grids and a held total spin. Energies are single points at those structures, with a free spin and the program's search for lower electronic states, in r²SCAN, r²SCAN+rVV10 and PBEsol at 570 eV, and in HSE06 and DD-PBE0 at 510 eV. (The cutoffs are smooth, and the program's warnings quote their upper ends, 10% higher.) Another method may prefer another site, spin or path than r²SCAN's. DD-PBE0 is PBE0 with 1/ε∞ of exact exchange, here 0.09. A full shell with a wide gap was tested for a magnetic state only in r²SCAN. There is no spin–orbit coupling, and no thermal or zero-point term. A cell's highest filled and lowest empty Kohn–Sham levels are given where they lie at the guest, shifted for its images, which can put them outside the gap.", "cells": "The film is modelled by 6 periodic cells, with no surface, which were chosen from 20 for a low energy, a wide gap and few dangling bonds. First learned NEP potentials quenched them from the melt at a median rate of about 20 K/ps and a chosen density, with springs against gas molecules, and the learned PET-MAD-S 1.6 annealed those. r²SCAN, in an earlier build of our DFT code, then aged each by keeping whichever of over 100 local disturbances lowered it, and r²SCAN+rVV10 relaxed it to zero stress. This record uses 3 of them.", "check_against_measurements": "We found no measured energy of solution or charge level to check these against. Ten ions' bonds in silica, two silicate glasses and As₂Se₃ were a mean of 3.7% from those in X-ray absorption, and mostly too long, which missed our mark of 3%. The measured ions have compensating charges nearby, which these lack, and six are in a glass of another composition.", "known_errors": "Cells scatter by a median 0.14 eV, and in 10 trials another seed's first search moved the stablest energy by a mean of 0.15 eV (each about 6% of a typical one), and at worst by 0.65 eV. In cells four times as large, 9 energies at charge +1 moved by a mean of 0.02 eV (about 1%), 16 at +2 by 0.10 eV (2%), and 10 at higher charges by 0.25 eV (5%), and at worst by 0.53 eV. About a tenth of charged sites have a potential that is centred away from the guest, and can be further off. VASP's r²SCAN, at the same structures, differed from 21 energies of solution by a mean of 0.04 eV (1.5%). A search twice as hard found a site over 0.1 eV lower for 16 of 81 charges, and ended that much higher for 3. Real films have rarer and deeper sites, and other defects, than a few small cells do, and their density may differ.", "film_alone": {"atoms_in_a_cell": {"H": 12, "Si": 108}, "density_g_per_cm3": 2.16, "r²SCAN_permittivity_at_Γ_as_a_median_of_three_cells": {"static": 11.52, "optical": 11.04}, "gap_at_Γ_eV": {"r²SCAN": 1.27, "r²SCAN+rVV10": 1.26, "PBEsol": 1.04, "HSE06": 1.65, "DD-PBE0": 1.51}}, "definitions": "An energy of solution is that of moving one atom from its own crystal (bcc Cs, relaxed in each semilocal method on a dense mesh), or from the vacuum, to the lowest site found in a cell. Any electrons go to or from the middle of that method's gap. A real contact sets another Fermi level, and each eV higher adds the charge × 1 eV, so a negative energy needn't mean that the metal dissolves. A charge is the whole cell's, and needn't be the guest's oxidation state. Its images are corrected by Kumagai and Oba's scheme. Charges from 0 to +1 were tried. A learned potential relaxed over 100 starts in a cell, in its voids and its bonds, and at each charge r²SCAN relaxed the lowest few and some others. In cell 2 r²SCAN also started from low sites found there for Ba. The guest replaces no atom, so a slow reaction with the film could end lower. A charge has values only if r²SCAN leaves no loose electron, hole or spin in the film in at least half of the cells, though the film's own bonds may take up or give a pair of electrons. A level under 0 or over the gap lies in a band. Two of the film's atoms count as bonded up to 0.33 Å over their covalent radii's sum, unless both are Si, Ge, B or P and they share two or more N, O or C neighbours. A bond is listed as broken or made only if their distance also changes by over 0.5 Å, and a metal's contacts with metals, Si or Ge aren't listed.", "stablest_charge_at_mid-gap": {"r²SCAN": "+1", "r²SCAN+rVV10": "+1", "PBEsol": "+1", "HSE06": "+1", "DD-PBE0": "+1"}, "its_mean_energy_of_solution_eV": {"from_its_crystal": {"r²SCAN": -1.24, "r²SCAN+rVV10": -1.55, "PBEsol": -1.3}, "from_the_free_atom": {"r²SCAN": -1.92, "r²SCAN+rVV10": -2.32, "PBEsol": -2.07, "HSE06": -1.72, "DD-PBE0": -1.63}}, "references'_moments_μB": {"the_free_atom": 1.0}, "methods_agree_on": {"the_sign_from_its_crystal": true, "the_sign_from_the_free_atom": true}, "by_charge": {"+1": {"mean_from_its_crystal_eV": {"r²SCAN": -1.24, "r²SCAN+rVV10": -1.55, "PBEsol": -1.3}, "mean_from_the_free_atom_eV": {"r²SCAN": -1.92, "r²SCAN+rVV10": -2.32, "PBEsol": -2.07, "HSE06": -1.72, "DD-PBE0": -1.63}, "r²SCAN_lowest_sites": {"cell 1": {"from_its_crystal_eV": -1.56, "charge_correction_in_that_eV": 0.22, "film's_bonds_changed": "none", "neighbours_Å": "H 2.58, H 2.63, H 2.82, H 2.82, H 2.90, Si 3.43, Si 3.60", "cell's_moment_μB": 0, "atoms_within_3.6_Å_of_the_guest_xyz": "H 0.10 0.09 -2.58; H -2.32 0.54 -1.11; H -0.55 -2.11 1.79; H -2.49 -0.11 1.33; H 1.49 -2.42 -0.59; Si 2.30 1.88 1.72"}, "cell 2": {"from_its_crystal_eV": -0.29, "charge_correction_in_that_eV": 0.19, "film's_bonds_changed": "none", "neighbours_Å": "Si 3.08, Si 3.20, Si 3.28, Si 3.30, Si 3.33, Si 3.36, Si 3.48, Si 3.52, Si 3.56, Si 3.63, Si 3.73, Si 3.81, Si 3.87", "cell's_moment_μB": 0, "atoms_within_3.6_Å_of_the_guest_xyz": "Si 0.20 -3.08 0.14; Si -1.27 2.85 -0.71; Si 2.86 1.61 0.14; Si -2.44 1.07 -1.95; Si 1.13 3.07 -0.66; Si -0.97 -2.43 2.11; Si 2.35 0.98 2.36; Si 2.54 -2.44 0.00; Si -2.54 -0.60 2.42"}, "cell 3": {"from_its_crystal_eV": -1.88, "charge_correction_in_that_eV": 0.21, "film's_bonds_changed": "none", "neighbours_Å": "H 2.62, H 2.87, H 2.91, H 3.13, H 3.13, Si 3.57, Si 3.85", "cell's_moment_μB": 0, "atoms_within_3.6_Å_of_the_guest_xyz": "H -0.73 -2.38 0.84; H -1.32 2.52 -0.37; H -2.08 0.82 1.87; H 1.44 -2.04 1.89; H -0.45 -1.36 -2.79; H -2.26 -1.98 -1.71; H -3.00 -0.96 1.49; Si 2.66 1.64 -1.73"}}}}, "charges_with_no_value": {"0": "In r²SCAN an electron lies in the film, away from the guest, in most or all of the cells."}, "doubts": ["Some of these results are doubtful; see the notes after them."], "notes_on_the_results": {"doubts": ["At charge +1 in cell 3, the film ends 1.05 eV lower in r²SCAN once the guest is taken out again, and that gain isn't counted.", "At charge +1, the cells' sites rank quite differently in PBEsol than in r²SCAN, so the mean there is probably too high, and its levels unsure."]}, "run_times": ["the guest's starting places, by geometry alone, 3 runs: 9 to 12 s each on 4 vCPUs (AMD EPYC 9755).", "relaxations with a learned potential, and not DFT, 12 runs (121 atoms): 2 to 26 s each on one shared H100.", "relaxations at each charge, in r²SCAN at the searches' cutoff, in our DFT code, 3 runs (121 atoms): 39 to 63 s each on one H100.", "single points in r²SCAN, then r²SCAN+rVV10, then PBEsol, with the search for lower states, in our DFT code, 6 runs (120 to 121 atoms): 88 to 246 s each on 8 vCPUs (AMD EPYC, AMD EPYC 9755).", "single points in HSE06, then DD-PBE0, with the search for lower states, in our DFT code, 3 runs (120 atoms): 24 to 35 s each on one H200.", "relaxations of the film with the guest taken out, in r²SCAN at the searches' cutoff, in our DFT code, 3 runs (120 atoms): 175 to 698 s each on 4 vCPUs (AMD EPYC 9755).", "single points in HSE06, then DD-PBE0, with the search for lower states, in our DFT code, 3 runs (121 atoms): 25 to 29 s each on one H100.", "relaxations at each charge, in r²SCAN at the searches' cutoff, in our DFT code (121 atoms): 80 s on 4 vCPUs (AMD EPYC 9755).", "single points in r²SCAN, with the search for lower states, in our DFT code (120 atoms): 72 s on 8 vCPUs (AMD EPYC 9755).", "the free atom in r²SCAN, in our DFT code (1 atoms): 30 s on 8 vCPUs (AMD EPYC).", "the free atom in r²SCAN+rVV10, in our DFT code (1 atoms): 37 s on 8 vCPUs (AMD EPYC).", "the free atom in PBEsol, in our DFT code (1 atoms): 22 s on 8 vCPUs (AMD EPYC).", "the free atom in HSE06, in our DFT code (1 atoms): 32 s on 8 vCPUs (AMD EPYC).", "the free atom in DD-PBE0, in our DFT code (1 atoms): 47 s on 8 vCPUs (AMD EPYC 9755).", "the guest's own crystal, relaxed in r²SCAN, in our DFT code (1 atoms): 26 s on 8 vCPUs (AMD EPYC).", "the guest's own crystal, relaxed in r²SCAN+rVV10, in our DFT code (1 atoms): 19 s on 8 vCPUs (AMD EPYC).", "the guest's own crystal, relaxed in PBEsol, in our DFT code (1 atoms): 12 s on 8 vCPUs (AMD EPYC)."]}